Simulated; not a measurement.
{"formula": "HfRhSb", "space_group": "F-43m", "property": "electronic permittivity and Born charges", "method": {"name": "HSE06 perturbation theory, with the ions held, on the structure from r²SCAN", "program": "dft", "known_error": "In our tests of HSE06 on 19 crystals without moments, the electronic permittivity was typically 2% from the measured one, and at worst 35% too low."}, "notes": ["The indices and the reflectance, at normal incidence, hold well below the gap and above the vibrations, and the polarisability is by Clausius and Mossotti's relation.", "The structure's stability wasn't tested in HSE06.", "The values leave out spin–orbit coupling.", "The remaining notes are on the crystal's structure and ground state.", "The gap in r²SCAN is typically 20 to 30% too narrow, by our tests."], "caution": "Some of these results are doubtful; see the notes after them.", "values": {"electronic_permittivity": 13.7, "refractive_index": 3.71, "principal_refractive_indices": [3.707, 3.707, 3.707], "birefringence": 0.0, "reflectance_below_the_gap": 0.331, "electronic_polarisability_Å3_per_formula_unit": 11.9, "electronic_permittivity_tensor": [[13.7, 0, 0], [0, 13.7, 0], [0, 0, 13.7]], "born_charges_e": [{"site": "Hf", "mean": 3.21}, {"site": "Rh", "mean": -4.64}, {"site": "Sb", "mean": 1.43}]}, "structure": {"cell": {"a": 6.265}, "sites": [["Hf", "4a", 0, 0, 0], ["Rh", "4c", 0.25, 0.25, 0.25], ["Sb", "4b", 0.5, 0.5, 0.5]], "relaxed_in": "r²SCAN", "starting_structure": "a calculated one from the Open Quantum Materials Database"}, "ground_state": {"method": "r²SCAN", "program": "dft", "energy_above_hull_meV_per_atom": 0, "magnetic_order": "none"}, "notes_on_the_results": {"notes": ["Where the gap without exact exchange is narrow or closed, as it is here, HSE06's electronic permittivity can be far off.", "The remaining notes are on the crystal's structure and ground state.", "Learned potentials relaxed some other structures of this formula and put them higher, and DFT didn't calculate them, so one may still be lower."]}, "run_times": {"this_property": ["HSE06 single point (3 atoms, 4×4×4 k-mesh): 5 s on 16 vCPUs (AMD EPYC).", "HSE06 DFPT permittivity and Born charges with their ground state (3 atoms, 4×4×4 k-mesh, further k-points of its own for the field's response): 19 s on 16 vCPUs (AMD EPYC).", "Together these used 6.4 vCPU-minutes."]}}